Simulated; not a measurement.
{"formula": "C4H8Br4STe", "space_group": "P-1", "property": "Bader charges", "method": {"name": "r²SCAN+rVV10, with Bader's analysis of the density", "program": "our DFT code", "known_error": "In our tests on over 100 crystals, our DFT code's and VASP's mean charges of an element differed by 0.01 e in the median, and by about 0.3 e at most, in perchlorates, where our DFT code's match a calculation with all the electrons."}, "notes": ["Sites are numbered by element in the order of the structure's list, and are given only where an element's atoms differ by 0.05 e or more.", "A Bader charge is not an oxidation state: in a salt it's usually smaller, and in an alloy it also counts how the atoms share the space.", "Our own script averages the atoms' charges, and gives any maximum of the density on a bond between two like atoms of a non-metal or metalloid to those atoms.", "The values leave out spin–orbit coupling.", "The remaining notes are on the crystal's structure and ground state.", "In a crystal of molecules, the gap in r²SCAN+rVV10 was typically 35 to 45% narrower than by G₀W₀ in our tests.", "With spin–orbit coupling a gap in r²SCAN+rVV10 is usually too narrow, so it needn't be nearer the real one than the gap without."], "structure": {"cell": {"a": 8.493, "b": 8.588, "c": 8.747, "alpha": 71.33, "beta": 86.51, "gamma": 72.56}, "sites": [["C", "2i", 0.0009, 0.1205, 0.1592], ["C", "2i", 0.0129, 0.2485, 0.2419], ["C", "2i", 0.1826, 0.8527, 0.8653], ["C", "2i", 0.2596, 0.8563, 0.7029], ["H", "2i", -0.0107, 0.3786, 0.1571], ["H", "2i", 0.0612, -0.0109, 0.2359], ["H", "2i", 0.0644, 0.1433, 0.0455], ["H", "2i", 0.1299, 0.2138, 0.3076], ["H", "2i", 0.2059, 0.9525, 0.9048], ["H", "2i", 0.2388, 0.7287, 0.9561], ["H", "2i", 0.2379, 0.9872, 0.6205], ["H", "2i", 0.3914, 0.7901, 0.7099], ["Te", "2i", 0.3567, 0.4008, 0.6876], ["S", "2i", 0.1502, 0.7517, 0.6106], ["Br", "2i", 0.085, 0.325, 0.6935], ["Br", "2i", 0.3516, 0.4813, 0.3374], ["Br", "2i", 0.3515, 0.3654, 0.9902], ["Br", "2i", 0.453, 0.9138, 0.2735]], "relaxed_in": "r²SCAN+rVV10", "starting_structure": "a measured one from the Crystallography Open Database"}, "values": {"mean_charges_e": {"C": -0.04, "H": 0.05, "Te": 1.39, "S": -0.03, "Br": -0.41}, "charges_of_unlike_sites_e": {"C1": 0.02, "C2": -0.1, "C3": 0.02, "C4": -0.1, "H1": 0.06, "H2": 0.03, "H3": 0.04, "H4": 0.07, "H5": 0.04, "H6": 0.03, "H7": 0.06, "H8": 0.08, "Br1": -0.38, "Br2": -0.45, "Br3": -0.37, "Br4": -0.42}, "mean_basin_volumes_Å3": {"C": 9.0, "H": 6.8, "Te": 20.3, "S": 23.6, "Br": 37.7}}, "ground_state": {"method": "r²SCAN+rVV10", "program": "our DFT code", "energy_above_hull_meV_per_atom": 19, "magnetic_order": "none"}, "run_times": {"this_property": ["Our DFT code, r²SCAN+rVV10 single point with Bader charges (36 atoms, 80 k-points): 23 s on 16 vCPUs (AMD EPYC)."]}}